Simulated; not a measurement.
{"formula": "HfPd4Pt4", "space_group": "I4/mmm", "property": "orbital make-up of the electronic states", "method": {"name": "r²SCAN, with Löwdin's projections of the states", "program": "our DFT code", "known_error": "In our tests on 61 crystals, our DFT code and VASP agreed within 0.05 eV on a centre and 1 point on a share nine times in ten, but another choice of orbitals often changes a share by 10 to 60% of itself, and typically moves a centre by 0.1 eV, or by 0.3 for an early metal's d and 0.7 for a metal's p."}, "notes": ["Our DFT code projects the states on free atoms' orbitals, made orthogonal by Löwdin's method, and our own script averages over energy, so counts and shares are approximate.", "A shell's centre is the mean energy of the middle 80% of its filled states, over all its element's atoms, and its marks are the means around their 10% and 90% points. Its count includes its share of the bonds, so a formally empty shell has one too.", "Energies are from the Fermi level, and states are counted down to −12 eV, or −17 for Hf 5d. A shell may have gaps between its marks, so its centre is a mean and needn't be a level. Weight in a distant band can pull a mark far out, and the centre too.", "Densities of states are of both spins, and are converged to about 5%, except beside narrow peaks and in dips. Those at the Fermi level are averaged over about 0.1 eV, so beside a steep edge they take in its tail.", "The rest of the states lies in shells that aren't named, such as most elements' outer s, or in no orbital, as between the atoms. Most metals' empty p shells aren't projected on, so their neighbours' counts and shares take in part of that weight.", "These states are calculated without spin–orbit coupling, which would split Hf 5d and Pt 5d."], "structure": {"cell": {"a": 8.356, "c": 3.999}, "sites": [["Hf", "2a", 0, 0, 0], ["Pd", "8i", 0.3321, 0, 0], ["Pt", "8h", 0.3346, 0.3346, 0]], "relaxed_in": "r²SCAN", "starting_structure": "a calculated one, made by putting other elements into a structure from the Materials Project or the Crystallography Open Database and relaxing it with the learned potential PET-OMat"}, "values": {"filled_shells": {"Hf 5d": {"electrons_per_atom": 2.8, "centre_eV": -3.57, "lower_mark_eV": -5.9, "upper_mark_eV": -1.1}, "Pd 4d": {"electrons_per_atom": 9.3, "centre_eV": -2.79, "lower_mark_eV": -5.1, "upper_mark_eV": -0.8}, "Pt 5d": {"electrons_per_atom": 9.0, "centre_eV": -3.16, "lower_mark_eV": -5.4, "upper_mark_eV": -0.7}}, "states_at_the_fermi_level_per_eV_per_atom": 1.11, "mean_states_per_eV_per_atom_in_ranges_from_the_fermi_level": {"−1.5 to 0 eV": 1.33, "−0.3 to 0 eV": 1.16, "0 to 0.3 eV": 0.71, "0 to 1.5 eV": 0.38}, "shares_at_the_fermi_level_percent": {"Pt 5d": 47, "Pd 4d": 44, "Hf 5d": 2, "the rest": 7}, "states_at_the_fermi_level_per_eV_per_atom_of_its_element": {"Hf 5d": 0.19, "Pd 4d": 1.09, "Pt 5d": 1.17}}, "ground_state": {"method": "r²SCAN", "program": "our DFT code", "energy_above_hull_meV_per_atom": 8, "magnetic_order": "none"}, "notes_on_the_results": {"notes": ["Within 1.5 eV of the Fermi level the density of states, per eV and atom and averaged over about 0.1 eV, is highest (1.63) at −1.30 eV. Within 1.5 eV of the Fermi level it is lowest (0.27) at +1.40 eV."]}, "run_times": {"this_property": ["Our DFT code, r²SCAN single point with density of states (9 atoms, 10×10×10 k-mesh, 18×18×18 k-mesh for the density of states): 39 s on 16 vCPUs (AMD EPYC)."]}}